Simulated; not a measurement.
{"film": "Rh", "face": "Rh(100)", "precursor": "Rh(acac)(CO)2", "co_reactants": ["O2"], "abbreviations": {"Hacac": "acetylacetone (enol), C5H8O2", "acac": "acetylacetonate, C5H7O2"}, "about": "A calculated cycle of thermal atomic layer deposition (ALD), in growth on one face of the film itself, so it says nothing of nucleation on another material. Its values are calculated, and use a measurement only where they say so. The precursor and the process may never have been tried, and volatility wasn't calculated. * marks an adsorbed species, (g) a gas and (s) a solid. Formulas show which atoms are joined, and no multiple bonds.", "caveat": "In rev-vdW-DF2's tests of this slab with Cl, CO and an adatom, a finer k-mesh than the energies' moved an energy of adsorption by up to 0.01 eV (0.6%), a wider cell (where the site was the same) by 0.007 eV (0.4%), and more held layers by 0.02 eV (1.1%), where the percentages are of those energies' mean size.", "series": ["Thermal ALD on Rh(100) with O2, in which the metal's precursor changes", "Thermal ALD on Rh(100) from Rh(acac)(CO)2, in which the co-reactant changes", "Thermal ALD from Rh(acac)(CO)2 and O2, in which the film or its face changes"], "conditions": "Rh(acac)(CO)2 at 10 Pa for 2 s, then O2 at 100 Pa for 10 s, each followed by 5 s in vacuum.", "method": {"slab": "The slab was cut from the crystal at rev-vdW-DF2's lattice (a = 3.811 Å), and is 7.6 Å thick, with its lowest 60% of atoms held. In rev-vdW-DF2 its surface energy is 14% above that of the lowest face that was tried, (111).", "dft": "Plane-wave PAW DFT in our DFT code. Each adsorbed fragment and each step was calculated alone on a slab about 11 to 14 Å wide. Learned potentials proposed poses and paths, and rev-vdW-DF2 gave the structures and the adsorbates' harmonic vibrations. r²SCAN+rVV10, optB88-vdW and RPBE are single points on those. optB88-vdW is close kin to rev-vdW-DF2, so their agreement shows little. RPBE has no dispersion, and can leave a molecule unbound on those structures, which acts as a false barrier to its landing, so its kinetics means little for bulky precursors.", "network": "The steps were listed by rule: the loss of each ligand, the scissions of small fragments, chosen transfers of H and of ligands, and the ways to volatile products. A step outside that list may be faster. A metal complex or silane that any of our cycles doses is taken only in the pose in which it lands, even where a step makes it on the face. Some have a form that is lower by 0.2 to about 2 eV, so such a step can be far too slow. A larger ligand breaks down only by the one or two routes that a rough search with the learned potential PET-MAD found easiest, and takes H in one order. That choice matters: for one Ru precursor, adding other cycles' carbon fragments cut the growth 7 to 600 times, and the precursor's own deposition thousands of times.", "rates": "Harmonic transition-state theory, on the adsorbates' own modes less a saddle's lowest, with those under 50 cm⁻¹ raised to that, and ideal gases with their full entropy. There's no tunnelling, and equivalent paths count once. Diffusion and a molecule's landing in its adsorbed state are assumed to have no barrier. An atom joins or leaves a solid, with no barrier, as a bare adatom. On a flat face a lone one usually lies well above the solid, so the last ligand may leave more easily at a real step or island. A metal atom can also do so with one of the face's O, as at a kink, and in a further run with one halogen. Either can give etching, which may or may not be real. Where DFT's layers of a compound film's own elements, or of Al or Zn, gather into islands, atoms also pass straight between those and the solids, which can speed etching as well as growth, though a step's values are a lone adatom's. Other atoms first have to leave theirs.", "simulation": "Our own mean-field rate equations, with 15 sites a nm² and nothing fitted to measurements, ran from the clean face for up to 100 cycles. Residues can go on building up for thousands, so even a growth that isn't marked as still changing may later fall, or stop. By-products never return, one with a metal, Si or B but no C or H leaves no faster than its vapour pressure in that functional allows (where it isn't also a reactant, and the calculated solids and 100 Pa of O2 can make it up; RPBE's is often many powers of ten above the others', and can give false etching), and the face keeps its structure. In a cycle, residues stay on top and block the face, and a solid that their chemical potentials favour is only noted. The precursor was also run by itself, on the steps that all its cycles on this face share, and once more with its metal's carbides, nitrides, oxides and phosphides free to grow and one atomic layer of the film within reach. Any carbon of its own can also become graphite, with no barrier, in a third such run, and in no other. In those three its own O, and its N except on a nitride, are crowded as its other fragments are. No other solid has a surface of its own, so the model can miss the growth of an oxide that ends a real window. The cycles ended sooner only where they repeated exactly, or were very slow to integrate. Any others are marked as still changing if their deposit varied by over 5% plus 0.005 atoms a nm² in the last 30, unless they swing. A swing's mean can depend on the time steps. Bare foreign adatoms that are under 1e-20 a site name no solid, unless the face also holds islands of them, or bare carbon chains.", "crowding": "A fragment's binding weakens as in DFT's layers of it, or of one with the same two or more atoms other than H, and steeply beyond the densest, which a small cell can make too sharp for a large ligand. Any other, and NH3, is raised by the layer's spreading pressure times its van der Waals footprint, and if it's volatile by at most its binding. Any attraction in DFT's layers is left out, unless single atoms gather into islands. A gas with a calculated vapour pressure counts as volatile above 1e-4 Pa, a sharp switch that can itself start or stop the growth. Only this cycle's own layers lend their curves, so another cycle on this face may crowd the same fragment differently. A molecule that may lie on top of the layer takes almost no room, so one that evaporates slowly can pile up past a layer. A metal complex's saddle is raised as its reactants are, and any other by the mean of its two sides. There are no hydrogen bonds between unlike species, so NH3 and H2O are hindered too much. In 5678 of our rev-vdW-DF2 calculations of a fragment or a saddle in a layer of another, made after this rule was chosen, the mean rise was 0.52 eV, and 0.80 eV by this rule, whose mean error was 0.50 eV (77% of the rises' mean size). 40% of those layers were of O, CO, Cl or F, and 75% on pure metals. A full layer can jam, since a step's products need their whole size in it, which can give a false lack of growth. Growth can be very sensitive to those sizes: making one residue 7% smaller cut one cycle's a hundredfold, and giving fragments that differ only in H their own sizes, in place of one, moved some onsets by over 200 K, in several functionals alike. The model also assumes that H crowds only H, that bare metal atoms crowd only each other, that a co-reactant's own O, N, halogen, Si, B, Al or Zn species crowd only each other (but for O beside a halide or oxide precursor), and that all the rest crowd each other. In DFT's layers those groups do crowd each other. The assumption stands in for a real layer's defects and for reactions on top of it, so the groups' amounts can add up to more than a real face holds. One further run has a single group. Where a layer was calculated in two cells, and its lone fragment binds more strongly in the wider one than in the narrower, that gain is left out, as is any smaller repulsion."}, "checks_against_measurements": ["This model missed our pass mark against published processes (70% of each outcome right, and temperatures within 50 K, better than guessing their median and 75% in order). So did an earlier version, whose cases guided its changes. It ran at its own doses, on flat faces, and is fitted to no case, but wasn't built blind to any. Growth counted, self-limited or not, at any temperature that the paper tried, unless one foreign solid stayed favoured. The figures are rev-vdW-DF2's. Its new cases are too few for a pass. Of 6 processes that grew the metal, it grew it in 3, but all of those are just old cases with one more dose. In 6 that grew an oxide or a nitride, it grew no metal, but nothing else either. For 7 precursors, its temperatures of decomposition were a mean 219 K from the published ones (42% of the absolute temperature; +162 K with its sign), or 120 K (23%; +40 K) if their carbon can become graphite, against 85 K for guessing their median. Many of the published ones are only upper bounds, and one is disputed. On the old cases, which are no test of the changes, it grew the metal in 19 of the 24 that did (RPBE in 4, and rev-vdW-DF2 in 2 if every adsorbate crowds every other), and wrongly in 3 of the 11 that didn't. It was off by 78 K (16%; +58 K) in 18 lowest reported temperatures of growth, against 47 K for guessing, and by 267 K (50%; +255 K) in 8 of decomposition, or 126 K (24%; +37 K) with graphite, against 86 K. Temperatures outside 50 to 650 °C count as those ends, and without graphite 9 of the 15 precursors didn't decompose below 650 °C. Most of the processes that grew the metal burn the ligands of Ru, Rh or Ir, and none confirms the model's growth from a chloride, or of a silicide or an aluminide.", "The model also missed our pass mark on published processes for Co, Cu, Ni, Pt, W and four nitrides, with no silicide or aluminide among them. They were listed beforehand, but the model was then changed after runs on closely related cycles, and a few weren't calculated. In rev-vdW-DF2 it grew the metal in 13 of 15 that did (7 if every adsorbate crowds every other, and 4 in RPBE), though two of those were only a Cu precursor's own decomposition. The count stayed at 13 until more of nitrogen's steps were added, which made it 14, but that came after these results had been seen, so the gain is no test. It grew the metal in just 2 of 12 more that had been set aside as poorer tests. It grew a conducting nitride in 2 of 10 that did, and only from 450 °C. Of 28 that gave an oxide, another nitride or nothing, it wrongly grew the conductor in 11 (4 with that crowding), and nothing in 14. With O₂ or O₃ as the only co-reactant, all 12 processes of Co, Cu, Ni and W really gave oxides, but it gave the metal in 7. It was off by a mean 122 K (23% of the absolute temperature; +89 K with its sign) in 11 lowest reported temperatures of growth, most of all on the nitrides, against 79 K for guessing their median. In 11 temperatures of decomposition, many only bounds and none on Cu or Ni, it was off by 264 K (51%; +264 K), or 135 K (26%; +84 K) with graphite, against 66 K. Those figures count as 650 °C the 2 that didn't grow below that, and the 7 that didn't decompose (1 with graphite).", "Against the tabulated enthalpies of 26 whole reactions of 12 precursors (halides, carbonyls and RuO₄), for each molecule of precursor, the mean absolute error was 1.57 eV (47% of the mean size) in rev-vdW-DF2, 1.59 (47%) in r²SCAN+rVV10, 1.94 (57%) in optB88-vdW and 1.76 (52%) in RPBE. Every one was too far uphill in every method, so the methods' spread doesn't show this error. VASP repeated three of them in all but RPBE, and was a further 0.05 to 0.36 eV uphill (2% to 13% of the error). In rev-vdW-DF2, 93 differences between them of over 0.3 eV (5.1 on average) were 15% off, and 95% had the right sign. So rev-vdW-DF2 missed our pass mark (0.5 eV and 15%). For 3 that burn two precursors' ligands, the mean absolute error was 5.53 eV (8.9% of the mean size) in rev-vdW-DF2, 4.46 (7.1%) in r²SCAN+rVV10, 5.67 (9.1%) in optB88-vdW and 4.88 (7.8%) in RPBE. So rev-vdW-DF2 missed our pass mark (the same).", "Against 15 barriers of small molecules on Ru, Rh, Ir and NiAl, derived from measurements (three are those of functionals that match molecular beams, one of them RPBE), the mean absolute error was 0.41 eV (46% of the mean size) in rev-vdW-DF2, 0.50 (55%) in r²SCAN+rVV10, 0.35 (39%) in optB88-vdW and 0.16 (18%) in RPBE. On average rev-vdW-DF2 put the 7 from the gas 0.56 eV (77%) too low, the 5 splittings on the surface 0.29 eV (31%) too low and the 3 recombinations 0.28 eV (22%) too high. In rev-vdW-DF2, 29 differences between them of over 0.2 eV (0.87 on average) were 58% off, and 86% had the right sign. So rev-vdW-DF2 missed our pass mark (0.2 eV and 25%, with differences under 50% off and 85% right in sign). RPBE met it. Trends between faces are barely tested. No measured case had a halogen, a precursor or a large ligand, or was on Mo or a silicide.", "Against 9 binding energies of H, O and small molecules on Ru, Rh and Ir, derived from measurements, the mean absolute error was 0.33 eV (29% of the mean size) in rev-vdW-DF2, 0.49 (43%) in r²SCAN+rVV10, 0.33 (29%) in optB88-vdW and 0.29 (25%) in RPBE. In rev-vdW-DF2, all of them were too strong. RPBE's error is mostly that of NH₃ and two alkanes, which it binds too weakly or not at all. In rev-vdW-DF2, 7 differences between them of over 0.2 eV (0.61 on average) were 25% off, and 100% had the right sign. So rev-vdW-DF2 missed our pass mark (0.2 eV and 25%, with differences under 50% off and 85% right in sign). Trends between faces are barely tested. No measured case had a halogen, a precursor or a large ligand, or was on Mo or a compound."], "this_network": {"fragments": 75, "steps": {"with a saddle": 141, "with no saddle on their lowest proposed path": 1, "with an estimated top": 1}, "layers": 11}, "how_steps_are_given": "Each functional's list is the reaction energy and the barrier (electronic, in eV), and log10 of the rate constant per second at 200, 300 and 400 °C. All are for the bare face, and count from reactants that lie apart, so crowding changes them. A rate is the constant times each reactant's coverage, and a landing's is for one site at its dose's pressure. The bonds and the prefactor are rev-vdW-DF2's, and the prefactor goes with the electronic barrier at 300 °C. The lists of fastest steps rank only scissions, chosen transfers and desorption, and not additions or most other reverse steps, which may be faster.", "cycle": {"simulation": "rev-vdW-DF2's at 250 °C", "outcome": "self-limited growth", "its last cycle's balance for each Rh atom, to two figures, without traces but with side reactions, which an endless supply of gas can make huge": "Rh(acac)(CO)2(g) + 4.3 O2(g) → Rh(s) + 4.3 CO2(g) + 2.7 CO(g) + 2.3 H2(g) + 1.2 H2O(g)", "route": "One closed route along that cycle's net flows, for one unit of Rh. Others run beside it, so its net reaction needn't be the balance.", "net": {"reaction": "Rh(acac)(CO)2(g) + 3 O2(g) → Rh(s) + 3 CO2(g) + 4 CO(g) + 7/2 H2(g)", "electronic energy, and free energy at 200, 300 and 400 °C with each gas at 1 bar, in eV": {"rev-vdW-DF2": [-7.33, -12.27, -13.12, -13.98], "r²SCAN+rVV10": [-6.63, -11.56, -12.42, -13.28], "optB88-vdW": [-7.52, -12.46, -13.31, -14.17], "RPBE": [-7.64, -12.58, -13.43, -14.29]}, "agreement": "The functionals agree on the sign at 300 °C, where they differ by up to 1.01 eV, or 8% of its mean size.", "by_other_methods": {"about": "Enthalpy at 298 K, partly from measurement. The gases and the solid's free atoms are in each method, in Gaussians, with rev-vdW-DF2's vibrations. The atoms condense by their elements' measured enthalpies of sublimation (CRC Handbook, 2000), and a compound forms from its elements in rev-vdW-DF2. It has no spin–orbit coupling, whose lowering of a heavy atom would put deposition further downhill. No rate or simulation uses it. Against the tabulated enthalpies of 12 reductions of gaseous halides and oxides by H₂, the mean absolute error was 0.46 eV (20% of the mean size) in ωB97M-V, 0.55 (23%) in ωB97M(2) and 0.35 (15%) in CCSD(T). So ωB97M-V missed our pass mark (0.5 eV and 15%). On the 26 reactions by which the slabs' methods were checked, the mean absolute error was 0.72 eV (21% of the mean size) in ωB97M-V, 0.85 (25%) in ωB97M(2) and 0.32 (9.4%) in CCSD(T). On the 3 that burn ligands, the mean absolute error was 1.68 eV (2.7% of the mean size) in ωB97M-V, 1.68 (2.7%) in ωB97M(2) and 0.32 (2.1%) in CCSD(T) (on the 1 that gave a value). No scored case had Rh or Ir.", "enthalpy_at_25_°C_eV": {"CCSD(T)": -10.11, "ωB97M-V": -10.05, "ωB97M(2)": -9.66}}}, "doses": [{"dose": "Rh(acac)(CO)2", "sum": "Rh(acac)(CO)2(g) → Rh(s) + 4 CO(g) + 7/2 H2(g) + 3 C*", "steps": [{"step": "Rh(acac)(CO)2(g) → Rh(acac)(CO)2*", "rev-vdW-DF2": [-4.09, 0.0, 3.7, 3.7, 3.6], "r²SCAN+rVV10": [-4.88, 0.0, 3.7, 3.7, 3.6], "optB88-vdW": [-4.0, 0.0, 3.7, 3.7, 3.6], "RPBE": [-1.32, 0.0, 3.7, 3.7, 3.6]}, {"step": "Rh(acac)(CO)2* → Rh(CH3C(O)CHC(CH2)O)(CO)2* + H*", "rev-vdW-DF2": [-0.14, 0.5, 9.2, 9.9, 10.5], "r²SCAN+rVV10": [-0.26, 0.51, 9.1, 9.9, 10.4], "optB88-vdW": [-0.08, 0.53, 8.9, 9.7, 10.3], "RPBE": [0.04, 0.44, 9.8, 10.5, 10.9], "bonds_at_the_saddle": "C–H 1.44 Å", "log10_prefactor": 14.3}, {"step": "Rh(CH3C(O)CHC(CH2)O)(CO)2* → Rh(CO)2* + CH3C(O)CHC(CH2)O*", "rev-vdW-DF2": [-0.14, 0.44, 8.7, 9.5, 10.0], "r²SCAN+rVV10": [-0.13, 0.46, 8.5, 9.3, 9.9], "optB88-vdW": [-0.14, 0.41, 8.9, 9.7, 10.2], "RPBE": [-0.19, 0.38, 9.3, 10.0, 10.5], "bonds_at_the_saddle": "Rh–O 2.69 Å", "log10_prefactor": 13.3}, {"step": "CH3C(O)CHC(CH2)O* → CH2C(O)CHC(CH2)O* + H*", "rev-vdW-DF2": [-0.44, 0.26, 11.3, 11.6, 11.8], "r²SCAN+rVV10": [-0.57, 0.2, 12.0, 12.2, 12.3], "optB88-vdW": [-0.39, 0.34, 10.5, 10.9, 11.2], "RPBE": [-0.29, 0.38, 10.1, 10.6, 10.9], "bonds_at_the_saddle": "C–H 1.41 Å", "log10_prefactor": 13.9}, {"step": "CH2C(O)CHC(CH2)O* → CH2C(O)CHC(CH)O* + H*", "rev-vdW-DF2": [0.24, 0.77, 6.3, 7.6, 8.4], "r²SCAN+rVV10": [0.24, 0.81, 6.0, 7.2, 8.1], "optB88-vdW": [0.32, 0.86, 5.4, 6.8, 7.8], "RPBE": [0.25, 0.78, 6.3, 7.5, 8.4], "bonds_at_the_saddle": "C–H 1.61 Å", "log10_prefactor": 14.3}, {"step": "CH2C(O)CHC(CH)O* → CH2C(O)CHC(C)O* + H*", "rev-vdW-DF2": [-0.04, 0.64, 8.2, 9.2, 9.9], "r²SCAN+rVV10": [-0.04, 0.69, 7.6, 8.7, 9.5], "optB88-vdW": [0.03, 0.71, 7.4, 8.6, 9.4], "RPBE": [-0.2, 0.48, 9.8, 10.6, 11.1], "bonds_at_the_saddle": "C–H 1.42 Å", "log10_prefactor": 14.8}, {"step": "CH2C(O)CHC(C)O* → CH2C(O)CHCO* + C*", "rev-vdW-DF2": [-1.03, 0.89, 4.2, 5.8, 6.9], "r²SCAN+rVV10": [-1.3, 0.89, 4.2, 5.8, 6.9], "optB88-vdW": [-0.93, 0.95, 3.6, 5.3, 6.5], "RPBE": [-0.67, 1.0, 3.0, 4.8, 6.1], "bonds_at_the_saddle": "C–C 1.82 Å", "log10_prefactor": 13.6}, {"step": "CH2C(O)CHCO* → CHC(O)CHCO* + H*", "rev-vdW-DF2": [0.38, 0.96, 4.5, 6.1, 7.2], "r²SCAN+rVV10": [0.39, 1.02, 3.9, 5.6, 6.7], "optB88-vdW": [0.45, 1.05, 3.6, 5.3, 6.5], "RPBE": [0.35, 0.94, 4.8, 6.3, 7.3], "bonds_at_the_saddle": "C–H 1.59 Å", "log10_prefactor": 14.5}, {"step": "CHC(O)CHCO* → CC(O)CHCO* + H*", "rev-vdW-DF2": [0.04, 0.68, 7.7, 8.8, 9.6], "r²SCAN+rVV10": [0.02, 0.72, 7.3, 8.5, 9.3], "optB88-vdW": [0.1, 0.74, 7.0, 8.3, 9.1], "RPBE": [-0.12, 0.53, 9.3, 10.1, 10.7], "bonds_at_the_saddle": "C–H 1.46 Å", "log10_prefactor": 14.8}, {"step": "CC(O)CHCO* → OCCHCO* + C*", "rev-vdW-DF2": [-0.56, 0.8, 5.5, 7.0, 8.0], "r²SCAN+rVV10": [-0.67, 0.82, 5.3, 6.8, 7.9], "optB88-vdW": [-0.52, 0.84, 5.2, 6.7, 7.8], "RPBE": [-0.46, 0.9, 4.5, 6.1, 7.3], "bonds_at_the_saddle": "C–C 2.14 Å", "log10_prefactor": 14.0}, {"step": "Rh(CO)2* → Rh(CO)* + CO*", "rev-vdW-DF2": [0.14, 0.18, 10.3, 10.6, 10.8], "r²SCAN+rVV10": [0.11, 0.11, 11.1, 11.3, 11.4], "optB88-vdW": [0.18, 0.22, 9.9, 10.2, 10.5], "RPBE": [0.23, 0.35, 8.6, 9.2, 9.6], "bonds_at_the_saddle": "Rh–O 3.03 Å", "log10_prefactor": 12.2}, {"step": "OCCHCO* → CHCO* + CO*", "rev-vdW-DF2": [-0.97, 0.23, 11.4, 11.8, 12.1], "r²SCAN+rVV10": [-0.96, 0.31, 10.6, 11.2, 11.5], "optB88-vdW": [-0.96, 0.26, 11.1, 11.6, 11.9], "RPBE": [-1.18, 0.07, 13.0, 13.1, 13.1], "bonds_at_the_saddle": "C–C 1.78 Å", "log10_prefactor": 13.9}, {"step": "CHCO* → CO* + CH*", "rev-vdW-DF2": [-1.21, 0.3, 10.0, 10.5, 10.9], "r²SCAN+rVV10": [-1.34, 0.27, 10.3, 10.7, 11.1], "optB88-vdW": [-1.17, 0.36, 9.4, 10.0, 10.4], "RPBE": [-1.23, 0.3, 10.0, 10.5, 10.8], "bonds_at_the_saddle": "C–C 1.59 Å", "log10_prefactor": 13.1}, {"step": "Rh(CO)* → Rh* + CO*", "rev-vdW-DF2": [-0.11, 0.23, 10.5, 11.0, 11.3], "r²SCAN+rVV10": [-0.09, 0.24, 10.4, 10.9, 11.2], "optB88-vdW": [-0.16, 0.17, 11.1, 11.5, 11.7], "RPBE": [-0.18, 0.12, 11.7, 11.9, 12.1], "bonds_at_the_saddle": "Rh–C 2.56 Å", "log10_prefactor": 13.0}, {"step": "CO* → CO(g)", "times": "4", "rev-vdW-DF2": [2.12, 2.12, -6.1, -2.3, 0.3], "r²SCAN+rVV10": [2.33, 2.33, -8.4, -4.2, -1.3], "optB88-vdW": [2.06, 2.06, -5.5, -1.8, 0.7], "RPBE": [1.66, 1.66, -1.3, 1.7, 3.7], "log10_prefactor": 16.3}, {"step": "CH* → C* + H*", "rev-vdW-DF2": [-0.2, 0.64, 7.6, 8.6, 9.3], "r²SCAN+rVV10": [-0.31, 0.61, 8.0, 9.0, 9.6], "optB88-vdW": [-0.14, 0.74, 6.7, 7.8, 8.7], "RPBE": [-0.11, 0.73, 6.7, 7.9, 8.7], "bonds_at_the_saddle": "C–H 1.39 Å", "log10_prefactor": 14.3}, {"step": "2 H* → H2*, with no saddle by assumption", "times": "7/2", "note": "Many starts of H2* fell apart as they relaxed on the learned potential PET-MAD, so the simulation lets it split and rejoin with no saddle, beside any path that has one. DFT didn't test that.", "reaction_energy_eV": {"rev-vdW-DF2": 0.99, "r²SCAN+rVV10": 1.2, "optB88-vdW": 0.89, "RPBE": 0.8}}, {"step": "H2* → H2(g)", "times": "7/2", "rev-vdW-DF2": [0.05, 0.05, 11.3, 11.2, 11.2], "r²SCAN+rVV10": [0.08, 0.08, 11.0, 11.0, 11.0], "optB88-vdW": [0.07, 0.07, 11.1, 11.1, 11.1], "RPBE": [-0.05, 0.0, 12.4, 12.1, 11.9], "log10_prefactor": 11.7}, {"step": "Rh* → Rh(s)", "reaction_energy_eV": {"rev-vdW-DF2": -0.83, "r²SCAN+rVV10": -0.84, "optB88-vdW": -0.76, "RPBE": -0.67}}]}, {"dose": "O2", "sum": "3 O2(g) + 3 C* → 3 CO2(g)", "steps": [{"step": "O2(g) → O2*", "times": "3", "rev-vdW-DF2": [-1.94, 0.0, 5.2, 5.1, 5.1], "r²SCAN+rVV10": [-1.91, 0.0, 5.2, 5.1, 5.1], "optB88-vdW": [-1.97, 0.0, 5.2, 5.1, 5.1], "RPBE": [-1.27, 0.0, 5.2, 5.1, 5.1]}, {"step": "O2* → 2 O*, with no saddle by assumption", "times": "3", "note": "Many starts of O2* fell apart as they relaxed on the learned potential PET-MAD, so the simulation lets it split and rejoin with no saddle, beside any path that has one. DFT didn't test that.", "reaction_energy_eV": {"rev-vdW-DF2": -2.43, "r²SCAN+rVV10": -2.73, "optB88-vdW": -2.43, "RPBE": -2.09}}, {"step": "C* + O* → CO*", "times": "3", "rev-vdW-DF2": [-0.24, 1.76, -6.1, -2.8, -0.5], "r²SCAN+rVV10": [-0.05, 1.95, -8.1, -4.5, -2.0], "optB88-vdW": [-0.37, 1.76, -6.1, -2.8, -0.5], "RPBE": [-0.64, 1.67, -5.1, -2.0, 0.2], "bonds_at_the_saddle": "C–O 1.87 Å", "log10_prefactor": 12.6}, {"step": "CO* + O* → CO2*", "times": "3", "rev-vdW-DF2": [0.68, 0.94, 2.1, 3.9, 5.1], "r²SCAN+rVV10": [0.67, 1.07, 0.8, 2.8, 4.1], "optB88-vdW": [0.71, 0.95, 2.0, 3.8, 5.0], "RPBE": [0.76, 0.96, 2.0, 3.7, 5.0], "bonds_at_the_saddle": "O–C 1.75 Å", "log10_prefactor": 12.1}, {"step": "CO2* → CO2(g)", "times": "3", "rev-vdW-DF2": [0.43, 0.43, 11.8, 12.6, 13.1], "r²SCAN+rVV10": [0.75, 0.75, 8.4, 9.8, 10.7], "optB88-vdW": [0.4, 0.4, 12.2, 12.9, 13.1], "RPBE": [-0.47, 0.0, 13.0, 13.1, 13.1], "log10_prefactor": 16.4}]}]}, "competing_reactions": {"fastest_steps_of_each_reactant_and_ligand": {"Rh(acac)(CO)2*": [{"step": "Rh(acac)(CO)2* → Rh(acac)(CO)* + CO*", "rev-vdW-DF2": [-0.08, 0.23, 10.5, 10.9, 11.2], "r²SCAN+rVV10": [-0.06, 0.2, 10.8, 11.1, 11.4], "optB88-vdW": [-0.08, 0.22, 10.6, 11.0, 11.3], "RPBE": [-0.21, 0.2, 10.8, 11.2, 11.4], "bonds_at_the_saddle": "Rh–C 2.75 Å", "log10_prefactor": 12.9}, {"step": "Rh(acac)(CO)2* → Rh(CH3C(O)CHC(CH2)O)(CO)2* + H*", "values": "as above"}, {"step": "Rh(acac)(CO)2* + O* → Rh(CH3C(O)CHC(CH2)O)(CO)2* + OH*", "rev-vdW-DF2": [-0.17, 0.92, 3.8, 5.2, 6.3], "r²SCAN+rVV10": [-0.23, 0.96, 3.4, 4.9, 6.0], "optB88-vdW": [-0.14, 0.99, 3.1, 4.7, 5.8], "RPBE": [-0.13, 1.03, 2.6, 4.3, 5.5], "bonds_at_the_saddle": "C–H 1.36 Å, H–O 1.36 Å", "log10_prefactor": 13.3}, {"step": "Rh(acac)(CO)2* → Rh(acac)(CO)2(g)", "rev-vdW-DF2": [4.09, 4.09, -23.7, -16.1, -10.8], "r²SCAN+rVV10": [4.88, 4.88, -32.2, -23.1, -16.7], "optB88-vdW": [4.0, 4.0, -22.8, -15.3, -10.1], "RPBE": [1.32, 1.32, 5.7, 8.2, 9.9], "log10_prefactor": 19.8}], "O2*": [{"step": "O2* → 2 O*", "rev-vdW-DF2": [-2.43, 0.05, 12.0, 12.1, 12.1], "r²SCAN+rVV10": [-2.73, 0.03, 12.1, 12.2, 12.2], "optB88-vdW": [-2.43, 0.04, 12.0, 12.1, 12.1], "RPBE": [-2.09, 0.08, 11.7, 11.8, 11.9], "bonds_at_the_saddle": "O–O 1.38 Å", "log10_prefactor": 12.5}, {"step": "O2* → O2(g)", "rev-vdW-DF2": [1.94, 1.94, -3.6, -0.2, 2.2], "r²SCAN+rVV10": [1.91, 1.91, -3.3, 0.1, 2.5], "optB88-vdW": [1.97, 1.97, -4.0, -0.4, 2.0], "RPBE": [1.27, 1.27, 3.4, 5.7, 7.2], "log10_prefactor": 16.9}], "acac*": [{"step": "acac* → CH3C(O)CHC(CH2)O* + H*", "rev-vdW-DF2": [-0.43, 0.29, 10.1, 10.4, 10.6], "r²SCAN+rVV10": [-0.61, 0.18, 11.2, 11.3, 11.4], "optB88-vdW": [-0.36, 0.39, 9.0, 9.5, 9.8], "RPBE": [-0.03, 0.65, 6.2, 7.2, 7.9], "bonds_at_the_saddle": "C–H 1.43 Å", "log10_prefactor": 12.9}, {"step": "acac* + O* → CH3C(O)CHC(CH2)O* + OH*", "rev-vdW-DF2": [-0.46, 0.86, 4.3, 5.6, 6.6], "r²SCAN+rVV10": [-0.58, 0.91, 3.8, 5.2, 6.2], "optB88-vdW": [-0.43, 0.87, 4.2, 5.6, 6.6], "RPBE": [-0.2, 0.94, 3.4, 4.9, 6.0], "bonds_at_the_saddle": "C–H 1.41 Å, H–O 1.20 Å", "log10_prefactor": 13.2}], "CO*": [{"step": "CO* → CO(g)", "values": "as above"}, {"step": "CO* → C* + O*", "rev-vdW-DF2": [0.24, 2.0, -8.6, -5.0, -2.5], "r²SCAN+rVV10": [0.05, 2.01, -8.7, -5.1, -2.5], "optB88-vdW": [0.37, 2.13, -10.0, -6.1, -3.4], "RPBE": [0.64, 2.31, -11.9, -7.7, -4.8], "bonds_at_the_saddle": "C–O 1.87 Å", "log10_prefactor": 12.6}]}, "the_precursor_alone": {"about": "One dose and purge of the precursor on the clean face at 400 °C, in rev-vdW-DF2's simulation.", "gases_given_off_less_taken_up_per_nm2": {"CO(g)": 16, "H2(g)": 14, "Rh(acac)(CO)2(g)": -3.9}, "left_on_each_nm2": {"C*": 12}, "one_of_its_routes": "Rh(acac)(CO)2(g) → Rh(s) + 4 CO(g) + 7/2 H2(g) + 3 C*", "steps": [{"step": "Rh(acac)(CO)2(g) → Rh(acac)(CO)2*", "values": "as above"}, {"step": "Rh(acac)(CO)2* → Rh(CH3C(O)CHC(CH2)O)(CO)2* + H*", "values": "as above"}, {"step": "Rh(CH3C(O)CHC(CH2)O)(CO)2* → Rh(CO)2* + CH3C(O)CHC(CH2)O*", "values": "as above"}, {"step": "CH3C(O)CHC(CH2)O* → CH2C(O)CHC(CH2)O* + H*", "values": "as above"}, {"step": "CH2C(O)CHC(CH2)O* → CH2C(O)CHC(CH)O* + H*", "values": "as above"}, {"step": "CH2C(O)CHC(CH)O* → CH2C(O)CHC(C)O* + H*", "values": "as above"}, {"step": "CH2C(O)CHC(C)O* → CH2C(O)CHCO* + C*", "values": "as above"}, {"step": "CH2C(O)CHCO* → CHC(O)CHCO* + H*", "values": "as above"}, {"step": "CHC(O)CHCO* → CC(O)CHCO* + H*", "values": "as above"}, {"step": "CC(O)CHCO* → OCCHCO* + C*", "values": "as above"}, {"step": "Rh(CO)2* → Rh(CO)* + CO*", "values": "as above"}, {"step": "OCCHCO* → CHCO* + CO*", "values": "as above"}, {"step": "CHCO* → CO* + CH*", "values": "as above"}, {"step": "Rh(CO)* → Rh* + CO*", "values": "as above"}, {"step": "CO* → CO(g)", "times": "4", "values": "as above"}, {"step": "CH* → C* + H*", "values": "as above"}, {"step": "2 H* → H2*, with no saddle by assumption", "times": "7/2", "values": "as above"}, {"step": "H2* → H2(g)", "times": "7/2", "values": "as above"}, {"step": "Rh* → Rh(s)", "values": "as above"}]}, "by_thermodynamics": {"about": "Each reactant's most favourable overall reaction by itself or with the film, whatever its rate, among the calculated solids and this network's gases, by rev-vdW-DF2's free energy at 300 °C.", "Rh(acac)(CO)2": {"reaction": "Rh(acac)(CO)2(g) → Rh(s) + 13/4 C(s) + 2 CO2(g) + 7/4 CH4(g)", "electronic energy, and free energy at 200, 300 and 400 °C with each gas at 1 bar, in eV": {"rev-vdW-DF2": [-2.56, -4.16, -4.47, -4.76], "r²SCAN+rVV10": [-2.56, -4.16, -4.46, -4.75], "optB88-vdW": [-2.48, -4.07, -4.38, -4.67], "RPBE": [-2.2, -3.8, -4.1, -4.4]}, "agreement": "The functionals agree on the sign at 300 °C, where they differ by up to 0.37 eV, or 9% of its mean size."}, "O2": {"reaction": "Rh(s) + O2(g) → RhO2(s)", "electronic energy, and free energy at 200, 300 and 400 °C with each gas at 1 bar, in eV": {"rev-vdW-DF2": [-2.83, -1.84, -1.65, -1.45], "r²SCAN+rVV10": [-3.03, -2.04, -1.85, -1.66], "optB88-vdW": [-3.05, -2.07, -1.87, -1.68], "RPBE": [-1.83, -0.85, -0.65, -0.46]}, "agreement": "The functionals agree on the sign at 300 °C, where they differ by up to 1.22 eV, or 81% of its mean size."}}, "decomposition_in_the_gas": {"method": "Single points in Gaussian bases in our DFT code, on PBE0-D3(BJ) structures, for the single steps that a search with the learned potential OrbMol-v2 found likeliest. Saddles have transition-state theory's rates, and bonds that break without one a ceiling, from rejoining at every collision. The rates are for 10 Pa of the vapour in 100 Pa of N2, and are forward ones alone, so less is lost where the products rejoin. Surfaces, chains and routes of several steps aren't counted, and can be far faster. Against 5 measured rates of silanes' and aluminium alkyls' eliminations at high pressure, the rates were off by a mean factor of 18.1 in ωB97M-V, 19.8 in PBE0-D3(BJ) and 86.0 in r²SCAN-D4. As free-energy barriers, in ωB97M-V, 8 differences between them of over 0.2 eV (0.68 on average) were 29% off, and 100% had the right sign. So ωB97M-V missed our pass mark (tenfold, with differences under 50% off and 85% right in sign). No transition metal's rate was checked, nor the slowing at low pressure. These rates aren't in the simulation.", "Rh(acac)(CO)2": {"no_result": "It isn't given here."}, "O2": {"fastest_at_400_°C": "O2 → 2 O", "log10 of a ceiling on the calculated channels' forward rate per second at 200, 300 and 400 °C": {"ωB97M-V": [-48.3, -38.7, -32.0], "PBE0-D3(BJ)": [-49.1, -39.4, -32.5], "r²SCAN-D4": [-51.4, -41.2, -34.1], "ωB97M(2)": [-47.9, -38.4, -31.7], "CCSD(T)": [-45.8, -36.6, -30.2]}}}}, "simulated_growth": {"about": "Simulated every 25 °C. Growth is the metal's atoms a nm² in the last cycle, and counts from 0.15. It's unlimited, as in chemical vapour deposition, if it's over 30 or if a dose of the precursor by itself still deposits over a quarter as much after 200 to 1,900 s of it, on the shared steps, which lack any traps or routes that this cycle's add. That deposit may then still be changing, by tenfold or more. What one reactant deposits otherwise is named at about that share, and etching is a net loss of the metal. Such rates assume an endless supply of gas. Self-limited growth needn't be saturated, since the cycle may clear the residues that stop a reactant by itself. A window is where growth is self-limited, the metal's share of the deposit is within 9 at.% of the film's, the precursor doesn't go on depositing with its residues, and no foreign solid is named. One is named only if it's favoured at the end of every dose (in unlimited growth, of the precursor's), among the elements and the incomplete set of compounds, nearly all binary, that were calculated. The face also has to hold over one atom a nm² of each of its foreign elements, even if only in whole ligands, so a solid may be favoured within a window too. Of several, the one that gains most for each of its atoms is named, though another may be more stable. Where the cycles swing, and no solid passes that test in all of them, one that passes it in over half of them is named. All four functionals put every checked deposition from a halide, a carbonyl or RuO4 too far uphill, by about half of its enthalpy's mean size, so a lack of growth, or etching, may be false even where they agree.", "doubt": "The precursor's carbon has no sink in the model's main runs, so any that stays shuts the face, and limits the growth by assumption. A lack of deposition by the precursor alone, or a window's upper end, is therefore no sign that it's stable. In the other limit, if its carbon can also become graphite with no barrier, which may be too easy, the precursor alone first goes on depositing at 125 °C in rev-vdW-DF2. Only bare C atoms and chains become graphite, so any other fragments can jam the face, and delay that by over 100 K. RhO2 leaves as fast as its vapour pressure in the model allows at 350 to 425 °C in RPBE. That rate is an upper bound, and the pressure can be several powers of ten off, so any etching, onset or end of growth there is unsure. At 100 °C in rev-vdW-DF2 the cycles don't settle, but swing, and their mean is given. Such swings need the model's uniform layer, and may not be real. Up to 400 °C the film is etched as RhO2 in only some functionals (400 °C in RPBE), so that may be their error. At 400 °C that gas's vapour pressure is about 1e-16 Pa in rev-vdW-DF2, 1e-21 Pa in r²SCAN+rVV10, 1e-17 Pa in optB88-vdW and 1e-4 Pa in RPBE. Near or below the simulated amounts of C* and O*, DFT's layers rebuild the face or react, so their saturation is unsure, and a real face may go on reacting.", "rev-vdW-DF2": {"outcomes": {"50 to 75 °C": "no growth of Rh, with solid RhO2 favoured", "100 to 650 °C": "self-limited growth"}, "°C": [100, 150, 200, 250, 300, 350, 400], "Rh in a cycle": [2.0, 3.2, 3.2, 4.0, 4.0, 4.0, 4.0], "Rh from the precursor alone, with no sink for its carbon": [0.0092, 0.02, 0, 0, 0, 0, 0], "Rh from the precursor alone, if its residues can form solids, and its carbon graphite, with no barrier": [0.0055, 1.6, 5.9, 91, 1600, 15000, 83000], "where_the_layer_swings_from_cycle_to_cycle_so_that_the_last_ones'_mean_is_given": "100 °C", "C left in broken ligands by its first dose": [10, 13, 11, 12, 12, 12, 12], "at_75_°C_where_the_cycles_give_no_growth": {"left_on_each_nm2": {"O*": 10, "CH2C(O)CHC(C)O*": 2.9, "CC(O)CHC(O)O*": 0.33, "CC(O)CHCO*": 0.091}, "most_limiting_step": "The face is still slowly filling with O, of which the doses remove less than they bring."}}, "r²SCAN+rVV10": {"outcomes": {"50 °C": "no growth of Rh, with solid RhO2 favoured", "75 °C": "self-limited growth", "100 °C": "no growth of Rh, with solid RhO2 favoured", "125 to 650 °C": "self-limited growth"}, "°C": [100, 150, 200, 250, 300, 350, 400], "Rh in a cycle": [0, 3.1, 3.3, 3.8, 4.0, 4.0, 4.1], "Rh from the precursor alone, with no sink for its carbon": [0, 0, 0, 0, 0, 0, 0], "Rh from the precursor alone, if its residues can form solids, and its carbon graphite, with no barrier": [0, 0.013, 3.5, 12, 160, 1700, 15000], "C left in broken ligands by its first dose": [10, 11, 16, 11, 12, 12, 12], "at_50_°C_where_the_cycles_give_no_growth": {"left_on_each_nm2": {"O*": 14, "CH2C(O)CHC(C)O*": 3.1, "CC(O)CHC(O)O*": 0.57, "RhO2*": 0.05}, "most_limiting_step": "The face is still slowly filling with C and O, of which the doses remove less than they bring."}}, "optB88-vdW": {"outcomes": {"50 to 150 °C": "no growth of Rh, with solid RhO2 favoured", "175 to 650 °C": "self-limited growth"}, "°C": [100, 150, 200, 250, 300, 350, 400], "Rh in a cycle": [0, 0, 3.7, 4.0, 4.0, 4.0, 4.1], "Rh from the precursor alone, with no sink for its carbon": [0.009, 0, 0, 0, 0, 0, 0], "Rh from the precursor alone, if its residues can form solids, and its carbon graphite, with no barrier": [0.0093, 0.096, 4.3, 40, 760, 10000, 82000], "C left in broken ligands by its first dose": [11, 16, 14, 12, 12, 12, 12], "at_150_°C_where_the_cycles_give_no_growth": {"left_on_each_nm2": {"O*": 10, "CC(O)CHC(O)O*": 3.5}}}, "RPBE": {"outcomes": {"50 to 75 °C": "no growth of Rh, with solid RhO2 favoured", "100 to 375 °C": "self-limited growth", "400 to 650 °C": "etching"}, "°C": [100, 150, 200, 250, 300, 350, 400], "Rh in a cycle": [0.69, 1.7, 1.8, 2.0, 1.8, 1.6, -0.42], "Rh from the precursor alone, with no sink for its carbon": [0, 0, 0, 0, 0, 0, 0], "Rh from the precursor alone, if its residues can form solids, and its carbon graphite, with no barrier": [0.13, 1.7, 1.7, 2.6, 1.1, 0.52, 0.28], "C left in broken ligands by its first dose": [5.7, 4.3, 5.2, 5.8, 5.3, 4.8, 4.5], "at_75_°C_where_the_cycles_give_no_growth": {"left_on_each_nm2": {"O*": 9.4, "RhO(acac)*": 1.7, "CC(O)CHC(O)O*": 0.57}, "most_limiting_step": "CC(O)CHC(O)O* → OC(O)CHCO* + C*, in the dose and purge of O2. Its barrier on the bare face is 1.01 eV. Made ten times faster both ways, it raises the growth a few cycles later from 0.00033 to 0.00085, the most of 32 tried that pile up no residue. Over the last 20 of 200 more cycles the mean growth is 0.00048 with that haste, and 0.00031 without."}}, "rev-vdW-DF2, if every adsorbate crowds every other": {"50 °C": "no growth of Rh, with solid RhO2 favoured", "75 to 125 °C": "no growth of Rh, with solid C favoured", "150 to 175 °C": "self-limited growth, with solid C favoured", "200 to 350 °C": "no growth of Rh, with solid RhO2 favoured", "375 °C": "no growth of Rh", "400 to 650 °C": "self-limited growth"}}, "one_simulated_cycle": {"about": "Cycle 3 of rev-vdW-DF2's simulation at 250 °C, on each nm². Only the largest amounts are given.", "doses": [{"dose": "Rh(acac)(CO)2", "gases_given_off_less_taken_up": {"CO(g)": 11, "H2(g)": 9.3, "CO2(g)": 5.4, "H2O(g)": 4.8, "Rh(acac)(CO)2(g)": -4.0}, "left_after_its_purge": {"C*": 12}}, {"dose": "O2", "gases_given_off_less_taken_up": {"O2(g)": -17, "CO2(g)": 12}, "left_after_its_purge": {"O*": 10}}]}, "simulated_window_up_to_400_°C": {"rev-vdW-DF2": "100 to 400 °C", "r²SCAN+rVV10": "75 and 125 to 400 °C", "optB88-vdW": "175 to 400 °C", "RPBE": "100 to 375 °C", "agreement": "All have one, and share 175 to 375 °C.", "rev-vdW-DF2, if every adsorbate crowds every other": "400 °C", "what the precursor's own deposition leaves of each window if its carbon can also become graphite with no barrier": {"rev-vdW-DF2": "100 to 125 °C", "r²SCAN+rVV10": "75 and 125 to 150 °C", "optB88-vdW": "none", "RPBE": "100 °C"}, "caveat": "Within rev-vdW-DF2's window, a long dose of the precursor by itself favours solid C. It might go on decomposing on that solid, which the model can't show, so a real window may end far lower.", "solids_within_a_cycle": "At 250 °C rev-vdW-DF2 favours solid C after Rh(acac)(CO)2, by 0.76 eV an atom; and RhO2 after O2, by 0.48 eV an atom. The model keeps such atoms on top, for another dose to remove, so a real film may be less pure, or that solid."}}